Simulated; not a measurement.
{"material": "amorphous Sn₆₉In₁₉Ga₁₂ oxide", "family": "amorphous oxide semiconductors", "design": {"base": "Sn", "second": "Ga", "second_percent": 12, "third": "In", "third_percent": 19, "fourth": null, "fourth_percent": 0}, "nominal_atomic_percent": {"Ga": 4.22, "In": 6.68, "O": 64.85, "Sn": 24.25}, "method": "One cell of this glass, which learned potentials quenched from the melt and DFT then relaxed. One cell's values scatter about the glass's. Springs kept the hot anions from pairing. So fast a quench leaves more disorder than a real glass has, and the composition may really crystallise or unmix. VASP then calculated the cells in r²SCAN+rVV10 at one k-point, without spin. A cell counts as relaxed if no force is over 0.15 eV/Å. A learned potential proposes how the ions follow a strain or a field, and directions in which it slides are pinned. That can leave one cell's modulus a fifth too high. The moduli are Voigt's averages, an upper bound. Neighbours are counted within 1.32 times the cation's usual distance to its three nearest anions, and their means are over the cations. The mean bond length averages each kind of bond's median. The formation energy is from the elements' crystals and molecules, whose runs had their own cutoff and k-meshes, with no correction. The electrons' responses are plain r²SCAN's. ε∞ is from our DFT code, by perturbation theory on a 3×3×3 mesh, with the cells as VASP had relaxed them. The ions' part of κ is VASP's, with Born charges from a finite field at one k-point. The spectrum is VASP's, of independent electrons on a 3×3×3 mesh, with the empty bands raised by HSE06's shift. Tauc's line is fitted where α is 30,000 to 200,000 per cm, and no gap is given where it ends well below the cells' lowest transitions. The index is at 633 nm, from our DFT code's ε∞, with that spectrum's dispersion.", "check_against_measurements": {"summary": "Against measurements on dense films and bulk glasses of oxides and oxynitrides, this method's mean error, and its root-mean-square error in a change, were: density 1% low and 5% (45 cases); Young's modulus 18% low and 21% (29 cases); index 1% high and 3% (34 cases); dielectric constant κ 3% low and 37% (76 cases); Tauc gap 13% low and 23% (31 cases, and 1 with no value). Over amorphous materials of all sorts, they were 1% high and 2% for 50 bond lengths, and 1% high and 13% for 53 coordination numbers. No formation energy or thermal conductivity was compared. Those cases had ε∞ from VASP's finite field at one k-point, so the index and κ with our DFT code's ε∞ haven't been compared with measurements.", "properties": {"density": {"bar": "met", "least_change_taken_as_resolved": "12%"}, "Young's modulus": {"bar": "missed, with an error in a change of 21% (23% among films), against a bar of 11% and 64% for predicting no change", "least_change_taken_as_resolved": "26%"}, "refractive index": {"bar": "missed, with an error in a change of 4.1% among films, against a bar of 3.5% and 19% for predicting no change", "least_change_taken_as_resolved": "7%"}, "dielectric constant κ": {"bar": "missed, with an error in a change of 37% (45% among films), against a bar of 15% and 90% for predicting no change", "least_change_taken_as_resolved": "57%"}, "mean bond length": {"bar": "missed, with an error in a change of 2.7% among films, against a bar of 2% and 22% for predicting no change", "least_change_taken_as_resolved": "4%"}, "mean coordination number": {"bar": "missed, with an error in a change of 13% (15% among films), against a bar of 10% and 69% for predicting no change", "least_change_taken_as_resolved": "17%"}}}, "atoms_in_the_cell": {"Ga": 5, "In": 7, "O": 66, "Sn": 24}, "density_g_per_cm3": 6.576, "youngs_modulus_gpa": 131.347, "mean_coordination": 5.75, "mean_bond_length_angstrom": 2.065, "formation_energy_ev_per_atom": -1.772, "static_dielectric_constant": 15.193, "refractive_index": 2.147, "bulk_modulus_gpa": 123.707, "shear_modulus_gpa": 49.638, "electronic_dielectric_constant": 4.358, "hse06_gap_between_levels_at_gamma_ev": 2.272, "failures": [], "structure_from_the_learned_potential": {"cubic_cell_side_angstrom": 10.857, "positions_angstrom": {"Ga": [[10.13, 8.247, 8.708], [5.857, 1.706, 7.203], [5.205, 6.96, 7.343], [5.45, 7.848, 1.982], [6.78, 10.408, 0.043]], "In": [[5.011, 4.502, 5.653], [1.493, 1.88, 7.905], [3.801, 7.713, 4.474], [10.232, 2.431, 3.251], [8.386, 6.575, 6.25], [4.264, 3.017, 9.355], [4.364, 4.471, 2.087]], "O": [[1.78, 6.565, 4.31], [4.086, 6.528, 2.66], [6.49, 8.199, 6.363], [10.208, 7.145, 5.304], [1.983, 10.654, 8.475], [9.111, 7.558, 10.705], [0.656, 4.492, 10.292], [5.761, 10.675, 6.521], [2.577, 3.701, 8.328], [3.257, 6.489, 8.616], [7.869, 3.416, 5.061], [1.451, 1.488, 3.756], [1.623, 1.784, 10.089], [2.603, 8.626, 2.871], [0.575, 3.418, 6.682], [8.659, 10.659, 10.748], [6.009, 6.164, 8.861], [3.553, 3.533, 0.367], [2.645, 0.975, 6.289], [3.036, 3.834, 4.928], [7.117, 7.011, 1.677], [0.104, 9.383, 9.947], [10.279, 1.295, 7.619], [8.56, 9.391, 5.047], [6.596, 5.594, 6.552], [8.958, 4.712, 7.343], [2.052, 4.677, 2.222], [8.917, 2.534, 10.169], [9.364, 5.012, 1.64], [6.707, 0.244, 9.097], [4.408, 1.192, 8.291], [4.132, 6.352, 5.985], [4.621, 2.38, 2.917], [8.549, 10.384, 7.519], [8.057, 2.798, 2.474], [5.587, 8.47, 3.775], [8.747, 9.358, 2.392], [8.473, 7.769, 8.024], [6.812, 8.738, 9.971], [6.297, 3.252, 9.73], [0.04, 2.327, 1.409], [2.029, 6.903, 0.237], [5.228, 2.239, 5.425], [0.084, 9.064, 7.174], [8.136, 5.209, 9.976], [5.931, 4.505, 3.716], [3.377, 9.579, 10.574], [3.736, 10.834, 3.87], [9.645, 1.348, 5.013], [10.405, 4.123, 4.449], [6.189, 1.227, 0.814], [2.885, 0.595, 1.437], [10.814, 7.539, 2.144], [7.691, 2.275, 7.511], [0.603, 10.324, 1.4], [6.485, 0.44, 3.588], [5.319, 3.603, 7.534], [2.879, 8.889, 6.016], [0.395, 9.57, 4.523], [1.299, 6.072, 6.747], [0.004, 6.561, 9.056], [5.633, 9.644, 1.367], [5.021, 7.057, 0.303], [4.699, 8.717, 8.221], [8.119, 6.6, 4.076], [6.387, 4.491, 1.219]], "Sn": [[6.898, 9.3, 8.04], [9.95, 5.699, 10.729], [3.547, 7.744, 10.07], [9.435, 3.041, 6.263], [1.599, 5.397, 8.642], [1.794, 10.469, 3.034], [6.596, 9.741, 4.88], [6.995, 6.832, 10.496], [8.651, 1.008, 8.946], [7.645, 5.273, 2.67], [3.29, 1.84, 4.612], [1.103, 7.945, 5.854], [1.263, 4.731, 5.23], [9.984, 10.527, 6.073], [1.893, 6.782, 2.202], [1.594, 3.225, 0.729], [3.62, 10.346, 7.384], [4.787, 0.449, 2.12], [7.112, 4.424, 8.247], [1.761, 10.683, 10.54], [9.85, 9.24, 0.779], [7.385, 2.876, 0.505], [6.615, 2.446, 3.904], [9.515, 8.066, 3.651]]}}, "structure_relaxed_by_dft": {"cubic_cell_side_angstrom": 10.849, "positions_angstrom": {"Ga": [[10.116, 8.239, 8.705], [5.859, 1.7, 7.205], [5.195, 6.953, 7.337], [5.444, 7.843, 1.98], [6.768, 10.407, 0.041]], "In": [[5.004, 4.498, 5.649], [1.495, 1.879, 7.896], [3.796, 7.704, 4.467], [10.219, 2.431, 3.25], [8.381, 6.564, 6.246], [4.265, 3.017, 9.347], [4.362, 4.467, 2.078]], "O": [[1.775, 6.561, 4.302], [4.084, 6.521, 2.651], [6.476, 8.195, 6.359], [10.204, 7.13, 5.3], [1.99, 10.625, 8.472], [9.105, 7.558, 10.7], [0.667, 4.491, 10.305], [5.749, 10.669, 6.508], [2.57, 3.703, 8.335], [3.259, 6.502, 8.598], [7.863, 3.417, 5.054], [1.443, 1.49, 3.767], [1.583, 1.775, 10.073], [2.601, 8.621, 2.864], [0.573, 3.398, 6.658], [8.657, 10.655, 10.738], [6.016, 6.16, 8.855], [3.556, 3.517, 0.367], [2.651, 0.979, 6.287], [3.027, 3.836, 4.919], [7.117, 7.007, 1.682], [0.1, 9.392, 9.936], [10.286, 1.275, 7.621], [8.557, 9.389, 5.037], [6.592, 5.582, 6.541], [8.963, 4.706, 7.339], [2.045, 4.673, 2.21], [8.917, 2.536, 10.153], [9.349, 5.003, 1.649], [6.704, 0.254, 9.08], [4.401, 1.184, 8.3], [4.118, 6.345, 5.975], [4.615, 2.385, 2.911], [8.538, 10.373, 7.503], [8.049, 2.787, 2.471], [5.585, 8.46, 3.779], [8.74, 9.351, 2.392], [8.457, 7.764, 8.015], [6.802, 8.731, 9.965], [6.298, 3.25, 9.721], [0.033, 2.305, 1.407], [2.042, 6.914, 0.224], [5.224, 2.235, 5.42], [0.086, 9.052, 7.168], [8.144, 5.203, 9.973], [5.926, 4.503, 3.712], [3.371, 9.578, 10.611], [3.735, 10.825, 3.864], [9.625, 1.342, 5.011], [10.389, 4.137, 4.431], [6.175, 1.24, 0.808], [2.872, 0.628, 1.432], [10.803, 7.523, 2.134], [7.703, 2.269, 7.501], [0.605, 10.308, 1.407], [6.482, 0.441, 3.593], [5.315, 3.597, 7.53], [2.882, 8.882, 6.019], [0.401, 9.565, 4.526], [1.297, 6.062, 6.752], [0.003, 6.554, 9.049], [5.623, 9.642, 1.372], [5.021, 7.041, 0.296], [4.692, 8.718, 8.231], [8.104, 6.604, 4.078], [6.384, 4.493, 1.216]], "Sn": [[6.894, 9.29, 8.036], [9.953, 5.697, 10.735], [3.568, 7.76, 10.051], [9.425, 3.037, 6.257], [1.608, 5.406, 8.654], [1.789, 10.463, 3.038], [6.592, 9.735, 4.875], [6.999, 6.826, 10.494], [8.658, 1.0, 8.94], [7.634, 5.271, 2.68], [3.287, 1.843, 4.61], [1.106, 7.931, 5.853], [1.255, 4.732, 5.223], [9.983, 10.514, 6.069], [1.894, 6.775, 2.192], [1.596, 3.2, 0.735], [3.623, 10.339, 7.375], [4.775, 0.458, 2.111], [7.115, 4.422, 8.241], [1.753, 10.676, 10.53], [9.847, 9.236, 0.781], [7.386, 2.878, 0.502], [6.605, 2.446, 3.897], [9.51, 8.054, 3.646]]}}, "run_times": ["r²SCAN response to a field in our DFT code, 4 runs (97 to 102 atoms): 27 to 34 s each on one H100."]}